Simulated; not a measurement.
{"material": "amorphous SiO₂/largely crystalline HfO₂ with an oxide layer of 50% C and 50% Ca", "family": "dipole layers between amorphous silica and largely crystalline hafnia", "design": {"dopant": "C", "codopant": "Ca", "share": 50}, "added_cations_1e14_per_cm2": {"C": 3.63, "Ca": 3.63}, "method": "Learned potentials made this structure. NEP89 quenched the two films, and PET-MAD relaxed them, and then, with every mass set to 25 u, melted the middle of the stack at 5000 K, held it at 3200 K for 4.5 ps, cooled it to 1400 K in 9 ps and then to 100 K, and relaxed it. r²SCAN at 500 eV (PAW, Γ point, dipole correction) then relaxed it for up to 12 steps, towards 0.12 eV/Å. Atoms tagged 0 stayed where the potentials put them, and those tagged 2 moved as one body. The undoped stacks' and crystalline oxides' values were calculated beforehand in the DFT code, with the same PAW files. A threshold shift is the vacuum step of a blank, which is the same stack with a layer of HfO₂, less this stack's. In trials with C alone, no chain of bonds joined the silica to the hafnia in 12 of 16 cells. The shift of such a cell is that of two separate faces with the oxide between them, and not of a bonded gate stack. About half of the carbon was free CO₂.", "check_against_measurements": "This method missed its check: for six elements, differences between mean shifts were 0.32 V off, where 0.25 was allowed and predicting no change gives 0.44. That supports a large change's direction, and not its size. The other quantities are unchecked. No measured shift was compared for C. No measured shift was compared for Ca.", "limits": "There is no silicon channel, gate metal or fixed charge, and the layer was put at the interface by hand. The potentials have no explicit long-range electrostatics. PET-MAD's energies favour large dipoles more than r²SCAN's do, so it probably exaggerates differences between layers. The slab's free faces can set its gap. The melt's height is fixed by an assumed volume for each oxide, which the added thickness mostly repeats.", "note": "This is one small glass. Its step scatters from glass to glass by 0.6 to 1.2 V, depending on the layer, so only the mean of many is a prediction. A state's shares are as the DFT code divides it among the atoms, and another division would give other shares.", "zero_of_the_shifts": "The blank only adds HfO₂ to HfO₂, which should shift nothing, yet its vacuum step lies 0.26 ± 0.05 V from that of the stack with no layer, for an unknown cause. So the zero of these shifts is unsure by about that much, and those from the blank were mostly more negative than the measured ones.", "threshold_shift_of_all_cells_V": {"mean": -0.777, "standard_error": 0.092, "cells": 124, "mean_from_the_stack_with_no_layer": -0.517}, "r2SCAN": {"vacuum_step_hafnia_less_silica_eV": -1.424, "slab_gap_eV": 4.31, "highest_filled_state_shares": {"O": 0.94, "Si": 0.04, "Hf": 0.0, "C": 0.0, "Ca": 0.02}, "lowest_empty_state_shares": {"O": 0.4, "Si": 0.0, "Hf": 0.6, "C": 0.0, "Ca": 0.0}, "threshold_shift_V": 0.042, "largest_force_left_eV_per_angstrom": 0.107, "dopants": {"C": {"effective_coordination_number": 2.44, "oxygen_bond_angstrom": 1.222, "share_of_its_oxygens_on_Si": 0.0, "share_of_its_oxygens_on_Hf": 0.5}, "Ca": {"effective_coordination_number": 4.15, "oxygen_bond_angstrom": 2.31, "share_of_its_oxygens_on_Si": 0.35, "share_of_its_oxygens_on_Hf": 0.55}}, "Si_O_Si_bridges": 46, "oxygens_on_one_Si": 4, "O_O_bonds": 0}, "structure_from_the_learned_potentials": {"cell_angstrom": [10.5, 10.5, 30.0], "elements": "O O O O O O O O Si O Si O O O Si O Si O O Si O Si O O Si Si Si O O O Si O O O Si O Si O O O Si O O O O O O O O Si Si Si Si O Si O O O O Si O O Si O Si O Si O O O Si Si Hf O O Hf Hf O O O O Hf O O O O O Hf O Hf O O O O Hf O O Hf O Hf O Hf O O O O O O Hf O O O O Hf Hf Hf O Hf O O Hf O O O Hf O Hf O O O Hf Hf O O Hf O Hf O O O Hf O Hf O O C Ca O O C Ca O O O Ca O O C C Ca O O O O", "tags": "00101010110110110010100000011110010101010110100010100010111100111010101121212222121221211112112121121212221122221211212211212212212211211112121111111111111111111111", "positions_angstrom": [[5.346, 7.885, 5.811], [6.791, 5.822, 6.212], [8.863, 10.158, 10.469], [0.037, 2.566, 7.027], [4.871, 4.944, 11.545], [3.437, 4.273, 8.446], [6.904, 6.495, 12.281], [1.665, 0.792, 6.059], [3.634, 8.816, 11.432], [7.255, 1.708, 10.688], [1.586, 2.216, 6.821], [7.212, 5.014, 10.129], [10.262, 8.208, 11.312], [2.336, 8.826, 7.557], [8.341, 0.991, 9.695], [0.116, 2.832, 12.068], [7.77, 0.373, 6.66], [4.191, 5.452, 6.187], [7.118, 3.757, 12.408], [1.474, 7.513, 8.034], [5.237, 1.917, 12.441], [8.383, 5.905, 6.481], [7.542, 0.557, 8.255], [5.347, 9.317, 8.007], [9.937, 8.491, 6.271], [5.214, 8.133, 9.122], [2.143, 9.734, 6.196], [1.622, 3.41, 10.135], [1.891, 7.67, 15.129], [3.832, 8.339, 9.903], [9.941, 9.752, 11.624], [5.153, 6.782, 8.207], [8.458, 3.424, 8.346], [2.602, 2.049, 12.436], [2.932, 2.97, 9.261], [3.844, 10.415, 11.466], [5.375, 6.476, 6.61], [6.945, 9.132, 12.902], [8.534, 5.994, 8.106], [2.18, 8.407, 11.902], [9.028, 3.075, 6.848], [7.53, 1.273, 13.355], [9.82, 4.562, 10.145], [8.937, 9.77, 6.361], [1.246, 5.973, 11.967], [9.098, 7.178, 5.734], [3.725, 9.862, 5.755], [1.899, 6.135, 7.254], [9.757, 1.889, 9.751], [8.52, 4.809, 9.217], [6.296, 7.963, 11.964], [2.922, 4.879, 7.015], [5.168, 9.394, 6.379], [10.449, 7.977, 7.725], [7.877, 10.196, 13.713], [0.84, 8.941, 5.492], [6.354, 8.2, 10.313], [0.704, 0.297, 11.737], [9.336, 9.862, 13.127], [0.994, 1.592, 12.706], [6.382, 10.398, 5.946], [2.355, 1.893, 8.207], [1.138, 7.336, 11.199], [3.999, 2.29, 10.229], [6.82, 2.182, 12.19], [8.192, 1.866, 6.152], [3.921, 1.487, 11.645], [2.261, 3.598, 6.223], [1.497, 7.186, 9.605], [8.988, 4.465, 5.996], [0.025, 3.142, 10.478], [6.449, 5.051, 11.587], [3.966, 2.393, 24.083], [9.75, 0.707, 17.262], [2.677, 4.146, 24.453], [8.831, 9.338, 17.044], [1.3, 4.144, 22.983], [0.178, 9.395, 22.686], [7.958, 5.888, 22.492], [7.952, 9.39, 22.492], [7.326, 5.402, 15.845], [3.962, 9.393, 24.084], [7.819, 7.5, 16.177], [5.431, 5.894, 22.685], [5.116, 7.643, 24.504], [7.195, 4.164, 20.803], [2.704, 9.393, 22.5], [8.866, 5.841, 17.264], [9.646, 5.6, 19.287], [0.535, 4.135, 18.906], [7.112, 2.005, 18.597], [7.922, 7.642, 24.444], [6.705, 0.543, 20.76], [9.647, 9.362, 18.967], [1.299, 7.646, 22.985], [1.613, 7.62, 20.906], [2.671, 0.643, 24.455], [3.105, 9.325, 20.233], [4.025, 7.453, 20.068], [3.968, 5.893, 24.081], [9.215, 0.589, 20.664], [6.551, 4.144, 22.978], [3.972, 4.15, 20.286], [10.363, 7.646, 24.508], [5.118, 4.143, 24.505], [2.674, 7.646, 24.456], [10.124, 4.243, 17.046], [9.715, 2.73, 19.52], [9.211, 9.393, 24.076], [2.708, 5.897, 22.499], [0.18, 2.395, 22.687], [5.427, 9.395, 22.688], [6.777, 7.707, 20.763], [9.213, 2.394, 24.076], [5.56, 0.639, 18.997], [0.179, 0.702, 19.29], [5.114, 0.644, 24.507], [2.937, 2.422, 20.317], [7.921, 0.646, 24.441], [10.361, 0.644, 24.505], [0.357, 7.639, 19.318], [7.215, 9.57, 18.385], [7.924, 4.146, 24.454], [9.316, 7.651, 20.66], [6.544, 0.645, 22.975], [7.954, 2.402, 22.493], [8.127, 9.351, 20.383], [0.183, 5.896, 22.692], [10.365, 4.142, 24.507], [1.521, 0.763, 20.831], [1.297, 0.644, 22.983], [9.212, 5.892, 24.079], [7.903, 10.208, 15.354], [3.425, 2.769, 16.426], [6.547, 7.645, 22.975], [4.087, 0.728, 20.488], [2.951, 5.827, 20.435], [4.614, 10.174, 14.555], [1.564, 9.384, 18.965], [2.706, 2.391, 22.501], [7.953, 6.04, 20.399], [5.428, 2.395, 22.687], [7.981, 2.316, 20.352], [7.298, 6.115, 18.502], [1.449, 4.087, 20.813], [1.038, 8.422, 15.291], [5.595, 7.678, 18.424], [2.84, 0.019, 16.003], [4.72, 8.06, 12.356], [4.282, 2.211, 17.124], [7.652, 1.859, 16.431], [4.426, 9.563, 18.631], [0.186, 9.201, 15.455], [5.307, 1.539, 16.691], [2.818, 4.566, 12.104], [1.566, 2.314, 18.659], [5.645, 6.912, 16.123], [3.745, 10.364, 15.284], [6.827, 6.605, 15.987], [1.153, 2.013, 16.258], [0.764, 1.512, 14.252], [9.984, 7.507, 17.369], [1.68, 5.93, 18.836], [4.207, 2.176, 18.453]]}, "structure_after_r2SCAN": {"cell_angstrom": [10.5, 10.5, 30.0], "elements": "O O O O O O O O Si O Si O O O Si O Si O O Si O Si O O Si Si Si O O O Si O O O Si O Si O O O Si O O O O O O O O Si Si Si Si O Si O O O O Si O O Si O Si O Si O O O Si Si Hf O O Hf Hf O O O O Hf O O O O O Hf O Hf O O O O Hf O O Hf O Hf O Hf O O O O O O Hf O O O O Hf Hf Hf O Hf O O Hf O O O Hf O Hf O O O Hf Hf O O Hf O Hf O O O Hf O Hf O O C Ca O O C Ca O O O Ca O O C C Ca O O O O", "tags": "00101010110110110010100000011110010101010110100010100010111100111010101121212222121221211112112121121212221122221211212211212212212211211112121111111111111111111111", "positions_angstrom": [[5.346, 7.885, 5.811], [6.791, 5.822, 6.212], [8.94, 10.053, 10.262], [0.037, 2.566, 7.027], [4.879, 4.808, 11.534], [3.437, 4.273, 8.446], [6.894, 6.383, 12.266], [1.665, 0.792, 6.059], [3.629, 8.753, 11.435], [7.288, 1.541, 10.746], [1.586, 2.216, 6.821], [7.2, 4.953, 10.114], [10.272, 8.117, 11.254], [2.336, 8.826, 7.557], [8.363, 0.944, 9.667], [0.106, 2.745, 12.039], [7.77, 0.373, 6.66], [4.191, 5.452, 6.187], [7.143, 3.65, 12.378], [1.474, 7.513, 8.034], [5.231, 1.85, 12.437], [8.383, 5.905, 6.481], [7.542, 0.557, 8.255], [5.347, 9.317, 8.007], [9.937, 8.491, 6.271], [5.214, 8.133, 9.122], [2.143, 9.734, 6.196], [1.615, 3.4, 10.129], [1.864, 6.981, 14.832], [3.829, 8.358, 9.888], [9.983, 9.683, 11.446], [5.153, 6.782, 8.207], [8.458, 3.424, 8.346], [2.583, 1.991, 12.397], [2.932, 2.97, 9.261], [3.853, 10.345, 11.54], [5.375, 6.476, 6.61], [6.933, 9.035, 12.783], [8.534, 5.994, 8.106], [2.181, 8.321, 11.913], [9.028, 3.075, 6.848], [7.481, 1.16, 13.421], [9.815, 4.556, 10.155], [8.937, 9.77, 6.361], [1.237, 5.895, 11.947], [9.098, 7.178, 5.734], [3.725, 9.862, 5.755], [1.899, 6.135, 7.254], [9.738, 1.886, 9.735], [8.52, 4.809, 9.217], [6.283, 7.836, 11.909], [2.922, 4.879, 7.015], [5.168, 9.394, 6.379], [10.449, 7.977, 7.725], [7.891, 10.055, 13.577], [0.84, 8.941, 5.492], [6.366, 8.12, 10.281], [0.756, 0.219, 11.512], [9.323, 9.883, 12.903], [0.99, 1.459, 12.568], [6.382, 10.398, 5.946], [2.355, 1.893, 8.207], [1.152, 7.257, 11.175], [3.981, 2.226, 10.214], [6.82, 2.078, 12.211], [8.192, 1.866, 6.152], [3.916, 1.428, 11.634], [2.261, 3.598, 6.223], [1.532, 7.144, 9.592], [8.988, 4.465, 5.996], [0.018, 3.129, 10.466], [6.452, 4.939, 11.572], [4.128, 1.851, 23.734], [9.952, 0.159, 16.95], [2.839, 3.604, 24.104], [8.956, 8.839, 16.736], [1.462, 3.603, 22.634], [0.34, 8.853, 22.338], [8.12, 5.346, 22.144], [8.114, 8.848, 22.143], [7.489, 4.869, 15.497], [4.124, 8.851, 23.735], [7.977, 6.98, 15.785], [5.593, 5.352, 22.336], [5.278, 7.101, 24.155], [7.347, 3.624, 20.454], [2.866, 8.851, 22.152], [9.018, 5.325, 16.901], [9.773, 5.058, 18.943], [0.662, 3.605, 18.585], [7.258, 1.471, 18.266], [8.084, 7.1, 24.096], [6.854, -0.001, 20.415], [9.778, 8.828, 18.64], [1.461, 7.104, 22.636], [1.759, 7.077, 20.559], [2.833, 0.101, 24.106], [3.24, 8.795, 19.885], [4.16, 6.911, 19.7], [4.13, 5.351, 23.732], [9.36, 0.047, 20.336], [6.713, 3.602, 22.629], [4.112, 3.617, 19.937], [10.525, 7.104, 24.159], [5.28, 3.602, 24.157], [2.836, 7.104, 24.108], [10.244, 3.695, 16.719], [9.856, 2.188, 19.189], [9.373, 8.851, 23.727], [2.87, 5.355, 22.151], [0.342, 1.853, 22.338], [5.589, 8.853, 22.339], [6.918, 7.167, 20.423], [9.375, 1.852, 23.728], [5.71, 0.083, 18.636], [0.319, 0.164, 18.968], [5.276, 0.102, 24.159], [3.097, 1.886, 19.971], [8.083, 0.104, 24.092], [10.523, 0.102, 24.156], [0.496, 7.103, 18.972], [7.336, 9.02, 18.058], [8.086, 3.604, 24.105], [9.458, 7.107, 20.314], [6.706, 0.103, 22.627], [8.117, 1.86, 22.144], [8.257, 8.806, 20.045], [0.345, 5.354, 22.343], [10.527, 3.6, 24.158], [1.689, 0.205, 20.487], [1.46, 0.103, 22.634], [9.374, 5.35, 23.73], [7.982, 9.86, 15.187], [3.598, 2.066, 16.019], [6.709, 7.103, 22.626], [4.243, 0.192, 20.135], [3.089, 5.294, 20.083], [4.462, 9.498, 14.524], [1.697, 8.836, 18.631], [2.868, 1.849, 22.152], [8.087, 5.504, 20.043], [5.59, 1.853, 22.339], [8.124, 1.771, 20.016], [7.447, 5.62, 18.141], [1.593, 3.562, 20.47], [0.984, 7.725, 14.871], [5.712, 7.144, 18.029], [2.61, -0.654, 15.878], [4.709, 7.918, 12.294], [4.44, 1.57, 16.781], [7.849, 1.496, 16.121], [4.541, 9.026, 18.273], [0.111, 8.504, 14.9], [5.467, 0.856, 16.421], [2.832, 4.518, 12.141], [1.717, 1.794, 18.341], [5.802, 6.375, 15.727], [3.553, 9.683, 15.203], [6.99, 6.08, 15.609], [1.278, 1.51, 16.032], [0.696, 1.182, 14.072], [10.128, 6.992, 17.026], [1.808, 5.392, 18.486], [4.355, 1.651, 18.103]]}, "run_times": ["melt and quench of 2 cells with the learned potential PET-MAD, 64 runs (164 atoms): 2,156 to 4,932 s each on 4 vCPUs (AMD EPYC, Intel Xeon).", "r²SCAN relaxation, 125 runs (164 atoms): 141 to 1,114 s each on 16 vCPUs (AMD EPYC, Intel Xeon).", "HSE06 single point, 4 runs (164 atoms): 451 to 696 s each on 16 vCPUs (AMD EPYC)."]}